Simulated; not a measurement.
{"formula": "NiPdPtZn", "space_group": "I-4m2", "property": "relaxed structure and formation energy", "method": {"name": "r²SCAN", "program": "our DFT code", "known_error": "On magnetic metals in our tests, it missed measured formation enthalpies by 0.08 eV per atom and volumes by 2% on average. Its competing phases and elements may have used any of our builds. Put on one zero, their energies agreed within 0.13 meV per atom in nine of ten, but about one magnetic run in fifty ended in another state."}, "notes": ["A learned potential took the relaxation's first steps, and DFT finished it. No distortion of lower symmetry was looked for, except any that an order of spins or orbitals brings, so the crystal may be unstable against one.", "The values with spin–orbit coupling rest on a further run, with no atom moved and the spins started along c. All the others leave it out. In our tests on six compounds, our DFT code and VASP differed by 0.01 eV per atom on average in the coupling's effect on the formation energy.", "The hull is built from a list of measured and predicted phases of these elements, in the same method. Most of those were relaxed by a learned potential and then loosely by DFT, which in a few left the potential's cell as it was.", "In our tests the cohesive energies of 22 transition metals missed by 0.4 eV per atom on average, and a compound carries its elements' errors in proportion.", "The states at the Fermi level are averaged over about 0.1 eV.", "Our list of phases has no other structure of this formula, so none was compared.", "r²SCAN can give a metal moments that are too large, or that the real one lacks, and can choose the wrong order."], "caution": "Some of these results are doubtful; see the notes after them.", "structure": {"cell": {"a": 3.955, "c": 6.925}, "sites": [["Ni", "2a", 0, 0, 0], ["Pd", "2c", 0, 0.5, 0.25], ["Pt", "2d", 0, 0.5, 0.75], ["Zn", "2b", 0, 0, 0.5]], "relaxed_in": "r²SCAN", "before_relaxation": {"source": "a calculated one from the Alexandria database", "space_group": "F-43m", "cell": {"a": 6.065}, "sites": [["Ni", "4a", 0, 0, 0], ["Pd", "4c", 0.25, 0.25, 0.25], ["Pt", "4d", 0.75, 0.75, 0.75], ["Zn", "4b", 0.5, 0.5, 0.5]]}}, "values": {"formation_energy_eV_per_atom": -0.336, "energy_above_hull_meV_per_atom": 41, "cohesive_energy_eV_per_atom": 4.31, "band_gap_eV": 0.0, "states_at_fermi_level_per_eV_per_atom": 0.74, "unenhanced_sommerfeld_coefficient_mJ_per_K2_per_mol_of_atoms": 1.74, "density_g_per_cm3": 13.05, "volume_Å3_per_atom": 13.54, "magnetic_order": "ferromagnetic", "kind_of_order_is_decided_in_this_method": false, "net_moment_μB_per_formula_unit": 1.3, "formation_energy_with_spin_orbit_eV_per_atom": -0.324, "band_gap_with_spin_orbit_eV": 0.0, "states_at_fermi_level_with_spin_orbit_per_eV_per_atom": 0.72, "dimensions_of_bonding": 3, "is_polar": false, "nearest_neighbours_Å": {"Ni–Pd": 2.63, "Ni–Pt": 2.63, "Pd–Zn": 2.63}, "neighbours": {"Ni": "4 Pd at 2.63 Å, 4 Pt at 2.63 Å and 4 Zn at 2.80 Å [cuboctahedron]", "Pd": "4 Ni at 2.63 Å, 4 Zn at 2.63 Å and 4 Pt at 2.80 Å [cuboctahedron]", "Pt": "4 Ni at 2.63 Å, 4 Zn at 2.63 Å and 4 Pd at 2.80 Å [cuboctahedron]", "Zn": "4 Pd at 2.63 Å, 4 Pt at 2.63 Å and 4 Ni at 2.80 Å [cuboctahedron]"}, "shortest_distances_of_other_pairs_Å": {"Ni–Ni": 3.95, "Pd–Pd": 3.95, "Pt–Pt": 3.95, "Zn–Zn": 3.95}, "lowest_mixture_of_other_formulas": [{"formula": "Pd2Zn", "space_group": "Pnma", "share_of_atoms": 0.375, "formation_energy_eV_per_atom": -0.48, "structure_is_from": "the Materials Project"}, {"formula": "Ni3Pt", "space_group": "Pm-3m", "share_of_atoms": 0.25, "formation_energy_eV_per_atom": -0.09, "structure_is_from": "the Materials Project"}, {"formula": "PtZn", "space_group": "P4/mmm", "share_of_atoms": 0.25, "formation_energy_eV_per_atom": -0.632, "structure_is_from": "the Materials Project"}, {"formula": "NiPt", "space_group": "P4/mmm", "share_of_atoms": 0.125, "formation_energy_eV_per_atom": -0.132, "structure_is_from": "the Materials Project"}], "energy_above_that_mixture_meV_per_atom": 41}, "notes_on_the_results": {"notes": ["Opposed spins lay about as low or lower in the rougher runs, and that order may not have been relaxed in the structure by which parallel spins then gained, so the kind of order isn't decided.", "The crystal's relaxation began in space group F-43m with 4 atoms in the primitive cell, and didn't keep that symmetry.", "The formation energy is relative to ferromagnetic fcc Ni, fcc Pd (ferromagnetic in r²SCAN, unlike the real metal; the moments lower that metal by about 10 meV per Pd atom), fcc Pt and hcp Zn."]}, "run_times": {"relaxation_and_ground_state": ["The learned potential PET-OMat, first guess at the structure, which DFT may not use (4 atoms): 9 s on 4 vCPUs (AMD EPYC).", "Our DFT code, r²SCAN single point, 7 runs: from 3 s (4 atoms, 6×6×6 k-mesh, spin-polarised) to 82 s (4 atoms, 3,888 k-points, spin-polarised) on 4 vCPUs, summing to 2.3 min.", "Our DFT code, r²SCAN single point, 6 runs (spin-polarised): from 20 s (16 atoms, 256 k-points, light settings) to 60 s (8 atoms, 2,048 k-points) on 16 vCPUs (Intel Xeon), summing to 4.0 min.", "Our DFT code, r²SCAN relaxation (4 atoms, 9×9×9 k-mesh, spin-polarised, 5 steps): 12 s on 4 vCPUs (Intel Xeon).", "Our DFT code, r²SCAN relaxation, 5 runs (spin-polarised): from 18 s (4 atoms, 16×16×16 k-mesh, 4 steps) to 2.6 min (16 atoms, 1,024 k-points, 5 steps) on 16 vCPUs (Intel Xeon), summing to 4.9 min.", "Our DFT code, r²SCAN single point with band energies (4 atoms, 3,888 k-points, bands at 336 k-points, spin-polarised): 38 s on 16 vCPUs (Intel Xeon).", "Our DFT code, r²SCAN single point with density of states (4 atoms, 15×15×15 k-mesh, spin-polarised): 23 s on 16 vCPUs (Intel Xeon).", "Our DFT code, r²SCAN+SOC single point with density of states (4 atoms, 15×15×15 k-mesh): 85 s on 16 vCPUs (Intel Xeon).", "Together these used 3.2 vCPU-hours."]}}